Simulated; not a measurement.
{"formula": "ScFeP", "space_group": "P2_1/m", "property": "orbital make-up of the electronic states", "method": {"name": "r²SCAN, with Löwdin's projections of the states", "program": "our DFT code", "known_error": "In our tests on 61 crystals, our DFT code and VASP agreed within 0.05 eV on a centre and 1 point on a share nine times in ten, but another choice of orbitals often changes a share by 10 to 60% of itself, and typically moves a centre by 0.1 eV, or by 0.3 for an early metal's d and 0.7 for a metal's p."}, "notes": ["Our DFT code projects the states on free atoms' orbitals, made orthogonal by Löwdin's method, and our own script averages over energy, so counts and shares are approximate.", "A shell's centre is the mean energy of the middle 80% of its filled states, over all its element's atoms, and its marks are the means around their 10% and 90% points. Its count includes its share of the bonds, so a formally empty shell has one too.", "Energies are from the Fermi level, and states are counted down to −12 eV, or −17 for Sc 3d and P 3p. A shell may have gaps between its marks, so its centre is a mean and needn't be a level. Weight in a distant band can pull a mark far out, and the centre too.", "Densities of states are of both spins, and are converged to about 5%, except beside narrow peaks and in dips. Those at the Fermi level are averaged over about 0.1 eV, so beside a steep edge they take in its tail.", "The rest of the states lies in shells that aren't named, such as most elements' outer s, or in no orbital, as between the atoms. Most metals' empty p shells aren't projected on, so their neighbours' counts and shares take in part of that weight.", "The d shell of Sc is wide enough to take in part of the neighbours' states, so its weight in the filled states and at the Fermi level can be too high.", "The remaining notes are on the crystal's structure and ground state.", "r²SCAN puts the magnetic metals Cr, Fe and Co too low in energy beside many of their compounds, so one that has been made can seem unstable, most of all where that element is among its competing phases.", "r²SCAN can give a metal moments that are too large, or that the real one lacks, and can choose the wrong order."], "caution": "The crystal's structure or ground state is in some doubt; see the notes after the results.", "values": {"filled_shells": {"Sc 3d": {"electrons_per_atom": 2.1, "centre_eV": -2.79, "lower_mark_eV": -7.7, "upper_mark_eV": -0.8}, "Fe 3d": {"electrons_per_atom": 6.8, "centre_eV": -2.65, "lower_mark_eV": -4.9, "upper_mark_eV": -0.9}, "P 3p": {"electrons_per_atom": 4.0, "centre_eV": -4.55, "lower_mark_eV": -6.4, "upper_mark_eV": -2.1}}, "states_at_the_fermi_level_per_eV_per_atom": 0.31, "mean_states_per_eV_per_atom_in_ranges_from_the_fermi_level": {"−1.5 to 0 eV": 0.58, "−0.3 to 0 eV": 0.24, "0 to 0.3 eV": 0.37, "0 to 1.5 eV": 0.69}, "shares_at_the_fermi_level_percent": {"Fe 3d": 56, "Sc 3d": 31, "P 3p": 6, "the rest": 7}, "states_at_the_fermi_level_per_eV_per_atom_of_its_element": {"Sc 3d": 0.28, "Fe 3d": 0.52, "P 3p": 0.056}}, "structure": {"cell": {"a": 6.483, "b": 3.612, "c": 11.111, "beta": 89.74}, "sites": [["Sc", "2e", 0.0378, 0.25, 0.217], ["Sc", "2e", 0.5393, 0.25, 0.1195], ["Sc", "2e", 0.6494, 0.25, 0.4152], ["Fe", "2e", 0.0018, 0.25, 0.5775], ["Fe", "2e", 0.1258, 0.25, 0.9642], ["Fe", "2e", 0.6387, 0.25, 0.7053], ["P", "2e", 0.2469, 0.25, 0.417], ["P", "2e", 0.2591, 0.25, 0.7512], ["P", "2e", 0.7571, 0.25, 0.9138]], "relaxed_in": "r²SCAN", "starting_structure": "a calculated one from the Alexandria database"}, "ground_state": {"method": "r²SCAN", "program": "our DFT code", "energy_above_hull_meV_per_atom": 73, "magnetic_order": "ferromagnetic"}, "notes_on_the_results": {"notes": ["Within 1.5 eV of the Fermi level the density of states, per eV and atom and averaged over about 0.1 eV, is highest (1.06) at −1.40 eV. It stays above half of that from −2.23 to −0.88 eV, which reaches beyond those 1.5 eV. Within 1.5 eV of the Fermi level it is lowest (0.22) at −0.15 eV.", "The remaining notes are on the crystal's structure and ground state.", "Another structure of this formula, one built by analogy with a form of ScNiP, in space group Pnma, lies 11 meV per atom below the crystal."]}, "run_times": {"this_property": ["Our DFT code, r²SCAN single point with density of states (18 atoms, 240 k-points, 1,080-point k-mesh for the density of states, spin-polarised): 5.5 min on 16 vCPUs (Intel Xeon)."]}}